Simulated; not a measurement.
{"formula": "Au6Ga2Sb", "space_group": "C2/m", "property": "orbital make-up of the electronic states", "method": {"name": "r²SCAN, with Löwdin's projections of the states", "program": "our DFT code", "known_error": "In our tests on 61 crystals, our DFT code and VASP agreed within 0.05 eV on a centre and 1 point on a share nine times in ten, but another choice of orbitals often changes a share by 10 to 60% of itself, and typically moves a centre by 0.1 eV, or by 0.3 for an early metal's d and 0.7 for a metal's p."}, "notes": ["Our DFT code projects the states on free atoms' orbitals, made orthogonal by Löwdin's method, and our own script averages over energy, so counts and shares are approximate.", "A shell's centre is the mean energy of the middle 80% of its filled states, over all its element's atoms, and its marks are the means around their 10% and 90% points. Its count includes its share of the bonds, so a formally empty shell has one too.", "Energies are from the Fermi level, and states are counted down to −12 eV, or −17 for Ga 4s, Ga 4p, Sb 5s and Sb 5p. A shell may have gaps between its marks, so its centre is a mean and needn't be a level. Weight in a distant band can pull a mark far out, and the centre too.", "Densities of states are of both spins, and are converged to about 5%, except beside narrow peaks and in dips. Those at the Fermi level are averaged over about 0.1 eV, so beside a steep edge they take in its tail.", "The rest of the states lies in shells that aren't named, such as most elements' outer s, or in no orbital, as between the atoms. Most metals' empty p shells aren't projected on, so their neighbours' counts and shares take in part of that weight.", "These states are calculated without spin–orbit coupling, which would split Au 5d and Sb 5p."], "structure": {"cell": {"a": 11.262, "b": 3.499, "c": 9.581, "beta": 112.48}, "sites": [["Au", "4i", 0.0701, 0, 0.6575], ["Au", "4i", 0.2057, 0, 0.2892], ["Au", "4i", 0.3453, 0, 0.0944], ["Ga", "4i", 0.381, 0, 0.5642], ["Sb", "2a", 0, 0, 0]], "relaxed_in": "r²SCAN", "starting_structure": "a calculated one from the Alexandria database"}, "values": {"filled_shells": {"Au 5d": {"electrons_per_atom": 9.7, "centre_eV": -4.66, "lower_mark_eV": -6.2, "upper_mark_eV": -2.9}, "Ga 4s": {"electrons_per_atom": 1.4, "centre_eV": -6.26, "lower_mark_eV": -9.6, "upper_mark_eV": -0.8}, "Ga 4p": {"electrons_per_atom": 2.1, "centre_eV": -4.38, "lower_mark_eV": null, "upper_mark_eV": -0.8}, "Sb 5s": {"electrons_per_atom": 1.8, "centre_eV": -9.28, "lower_mark_eV": -11.2, "upper_mark_eV": -2.5}, "Sb 5p": {"electrons_per_atom": 3.4, "centre_eV": -3.52, "lower_mark_eV": -6.7, "upper_mark_eV": -0.6}}, "states_at_the_fermi_level_per_eV_per_atom": 0.31, "mean_states_per_eV_per_atom_in_ranges_from_the_fermi_level": {"−1.5 to 0 eV": 0.35, "−0.3 to 0 eV": 0.32, "0 to 0.3 eV": 0.29, "0 to 1.5 eV": 0.32}, "shares_at_the_fermi_level_percent": {"Au 5d": 20, "Sb 5p": 19, "Ga 4p": 17, "Ga 4s": 12, "Sb 5s": 2, "the rest": 30}, "states_at_the_fermi_level_per_eV_per_atom_of_its_element": {"Au 5d": 0.093, "Ga 4s": 0.16, "Ga 4p": 0.23, "Sb 5s": 0.058, "Sb 5p": 0.52}}, "ground_state": {"method": "r²SCAN", "program": "our DFT code", "energy_above_hull_meV_per_atom": 78, "magnetic_order": "none"}, "notes_on_the_results": {"notes": ["Part of Ga 4p lies far down, among the s bands, which pull its lower mark down to −8.2 eV, so that isn't given as a value.", "Within 1.5 eV of the Fermi level the density of states, per eV and atom and averaged over about 0.1 eV, is highest (0.39) at −1.45 eV. Within 1.5 eV of the Fermi level it is lowest (0.29) at +0.40 eV."]}, "run_times": {"this_property": ["Our DFT code, r²SCAN single point with density of states (9 atoms, 11×11×11 k-mesh, 20×20×20 k-mesh for the density of states): 2.6 min on 16 vCPUs (AMD EPYC)."]}}